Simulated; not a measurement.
{"formula": "YMnC2", "space_group": "Cmcm", "property": "phonon-limited electrical resistivity", "method": {"name": "Harmonic phonons and their coupling to each spin's electrons by linear response in PBEsol, without spin–orbit coupling, and then the Boltzmann equation with the spins held in the ground state's order, whose result our own script scales to the converged plasma energies", "program": "dft", "known_error": "It leaves out magnons and disorder of the spins, and in our tests it gave 0.24 to 0.79 times the measured resistivities of seven magnets that are ordered at 300 K, and Fe's current a polarisation of 21%, against 77% measured in a film (arXiv:2412.20531)."}, "notes": ["The mesh of phonons stands for a supercell 13 Å wide.", "The resistivity that is given without an axis is the inverse of the conductivity's mean over directions, any mean free path is a mean too, and each plasma energy a root mean square.", "Magnons and disorder of the spins are left out. They add to the resistivity and mix the two spins' currents, the more so the nearer the ordering temperature is, which isn't calculated here.", "A magnet's phonons are interpolated plainly, with no correction from the mesh for the Fermi surface, which can put λ a fifth or more off.", "These numbers are for spins that are held in order, which can itself make directions differ. If the real crystal orders only below 300 K, or not at all, then at 300 K its current isn't polarised, and any disordered moments may scatter more than the phonons do.", "It's in PBEsol since we don't run r²SCAN's linear response on magnets.", "The remaining notes are on the crystal's structure and ground state.", "r²SCAN can give a metal moments that are too large, or that the real one lacks, and can choose the wrong order."], "caution": "Some of these results are doubtful; see the notes after them.", "values": {"resistivity_300K_microohm_cm": 33, "resistivity_by_axis_300K_microohm_cm": {"a": 20, "b": 83, "c": 32}, "current_weighted_mean_free_path_300K_nm": 7.1, "currents_spin_polarisation_towards_the_majority_percent": 38, "largest_size_of_that_polarisation_along_any_direction_percent": 60, "carriers_by_spin": {"majority": {"plasma_energy_eV": 2.4, "states_at_fermi_level_per_eV_per_atom": 0.17, "electron_phonon_coupling_lambda": 0.33, "transport_electron_phonon_coupling": 0.33}, "minority": {"plasma_energy_eV": 2.3, "states_at_fermi_level_per_eV_per_atom": 0.39, "electron_phonon_coupling_lambda": 0.58, "transport_electron_phonon_coupling": 0.69}}}, "structure": {"cell": {"a": 4.267, "b": 9.374, "c": 4.854}, "sites": [["Y", "4c", 0, 0.3185, 0.25], ["Mn", "4a", 0, 0, 0], ["C", "8g", 0.1652, 0.5842, 0.25]], "relaxed_in": "r²SCAN", "starting_structure": "a calculated one from the Alexandria database"}, "ground_state": {"method": "r²SCAN", "program": "dft", "energy_above_hull_meV_per_atom": 10, "magnetic_order": "ferromagnetic"}, "notes_on_the_results": {"notes": ["The values aren't for the structure given, but for the one to which it relaxes again in PBEsol, where its volume is 3.5% smaller. The moments within its atoms' spheres are 26% below the ground state's, and its net moment is 1.60 μB per formula unit, against the ground state's 1.87.", "The current is shared between the spins by Ziman's formula, as if only phonons scattered, and no collision flipped a spin. Its polarisation is then +38% in the mean over directions, and runs from −1% to +60% with the direction.", "Any mean free path isn't scaled to the converged plasma energies, and its convergence wasn't checked. With an eighth of the points on the mesh for the Fermi surface, the resistivity differs by up to 3%. For any spin that carries much of the current, the full mesh's density of states is within 3% of the converged one. The phonons' own mesh wasn't refined. The phonons were calculated directly at none of the wavevectors that would double the primitive cell, so an instability there could be missed.", "The remaining notes are on the crystal's structure and ground state.", "The crystal lies 10 meV per atom above another structure of this formula, one built by analogy with a form of YNiC₂, in space group Amm2."]}, "run_times": {"this_property": ["PBEsol single point, 2 runs (8 atoms, spin-polarised): 6 s (96 k-points) and 24 s (960 k-points) on 4 vCPUs (Intel Xeon).", "PBEsol relaxation (8 atoms, 384 k-points, spin-polarised, 7 steps): 10 s on 16 vCPUs (Intel Xeon).", "PBEsol DFPT electron–phonon coupling with its ground state and Boltzmann resistivity (8 atoms, 9×9×9 k-mesh, 3×3×3 q-mesh, 20×20×20 fine k- and q-mesh, spin-polarised): 40 min on 60 vCPUs (Intel Xeon).", "Together these used 40 vCPU-hours."]}}